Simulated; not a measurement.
{"formula": "EuGaTeO6", "space_group": "P-31c", "property": "refractive index and optical absorption", "method": {"name": "r²SCAN by independent particles, moved to HSE06's gap, without excitons, local fields, phonons or spin–orbit coupling", "program": "dft", "known_error": "We have no test on magnets, and in our tests on 54 other crystals with direct gaps over 1.2 eV, it missed the refractive index measured below the gap by 3% on average."}, "notes": ["Spin–orbit coupling, which is left out, splits a partly filled f shell, and may change the gap and this spectrum markedly.", "The onsets share the error of HSE06's gap. We have no test on trivalent europium, whose empty 4f level may set the gap, and in our tests on three chalcogenides of divalent europium, whose gaps start from 4f levels, HSE06 was 1 to 1.5 eV narrower than the measured gap.", "Coordinates of k are in the reciprocal axes of the conventional cell.", "The remaining notes are on the crystal's structure and ground state.", "r²SCAN puts Eu's filled 4f levels too high, which narrows the gap of a compound of divalent Eu or closes it, and its volume can be 5% too small. It also binds trivalent Eu too weakly, by about 0.6 eV for each Eu atom beyond its usual error, in our test against measurement.", "Beside the open 4f shell of trivalent Ce, Eu or Yb, the gap in r²SCAN usually opens at the 4f levels, and was 4 to 8 times too narrow in our tests on five oxides.", "r²SCAN can choose the wrong magnetic order, or give one to a crystal that really has none."], "caution": "Some of these results are doubtful; see the notes after them.", "values": {"refractive_index_at_long_wavelengths": 1.88, "electronic_permittivity": 3.53, "refractive_index_at_589_nm": 1.93, "refractive_index_at_589_nm_by_polarisation": {"across c": 1.92, "along c": 1.94}, "birefringence_at_long_wavelengths": 0.027, "birefringence_at_589_nm": 0.043, "abbe_number": 19, "onset_of_direct_absorption_at_1_per_μm_eV": 3.32, "onset_above_band_gap_eV": 0.04, "onset_of_direct_absorption_at_10_per_μm_eV": 3.43, "direct_absorption_at_589_nm_per_μm": 0, "efficiency_of_an_ideal_solar_cell_0.5_μm_thick_by_direct_absorption_percent": 2.1}, "structure": {"cell": {"a": 5.122, "c": 10.038}, "sites": [["Eu", "2b", 0, 0, 0], ["Ga", "2c", "1/3", "2/3", 0.25], ["Te", "2d", "2/3", "1/3", 0.25], ["O", "12i", 0.0082, 0.3706, 0.6425]], "relaxed_in": "r²SCAN", "starting_structure": "a guess, made by putting other elements into another crystal's structure, and relaxing or resizing it with learned potentials"}, "ground_state": {"method": "r²SCAN", "program": "dft", "energy_above_hull_meV_per_atom": 0, "magnetic_order": "ferromagnetic", "kind_of_order_is_decided_in_this_method": false}, "notes_on_the_results": {"notes": ["Every transition is moved up by 2.75 eV, which makes the least direct gap 3.29 eV, as in HSE06. That is also its band gap, to within 0.02 eV.", "The transition across r²SCAN's least direct gap, at a point near k = (0.39, 0.23, 0.23), is forbidden or nearly so: its Kane energy 2|p|²/m is under 0.01 eV. No transition at that point up to 3.0 eV higher has a mean Kane energy of 1 eV.", "The polarisations' onsets lie close together: their spread, from where one reaches 1 per μm to where all do, is 0.06 eV.", "Up to 10 eV, the mean ε₂, smoothed by 0.1 eV, has peaks of 2.2 at 3.5 eV, 0.81 at 5.3 eV and 1.8 at 8.5 eV.", "The shift exceeds the gap that it corrects, so the strength of the absorption near the edge is uncertain. Where that absorption is strong, the index is uncertain too, even at long wavelengths. In a magnet one shift for all transitions is crude, and those within an ion's own shell, which colour many such crystals, are missing. Its magnetic order, with its orbitals, has less symmetry than the given structure, and so adds to any difference between polarisations. Domains, or warmth, would average that part out. If p, d or f levels of Te form a band edge, spin–orbit coupling mixes them, which can brighten a weak or forbidden transition, though not one that parity forbids. r²SCAN misplaces the f levels of Eu, so the transitions from or to them are unreliable.", "The order of its spins splits polarisations that the given structure makes alike, so the spread of the onsets is unsure, and the birefringence may owe something to that order.", "The remaining notes are on the crystal's structure and ground state.", "Its Eu has a moment of about 6 μB, which marks it as trivalent, or nearly so. The real trivalent ion has no moment in its ground state, since its orbital moment, which is left out here, cancels its spin. r²SCAN also puts its one empty majority-spin 4f level at or just above the Fermi level, which closes any real gap or makes it far too narrow.", "The magnetic order is undecided, since the lowest states are too close to rank with confidence.", "A distortion to a lower symmetry strains the crystal by up to 0.7% and shifts atoms by up to 0.02 Å, which is averaged out in the structure that is given."]}, "run_times": {"this_property": ["HSE06 single point with band energies (18 atoms, 30 k-points, bands at 9 k-points, spin-polarised): 66 s on 16 vCPUs (Intel Xeon).", "r²SCAN single point with independent-particle optics (18 atoms, 180 k-points, 90-point k-mesh for the optics, 163 bands, k·p interpolation between the k-points, spin-polarised): 69 s on 16 vCPUs (Intel Xeon).", "r²SCAN single point with independent-particle optics (18 atoms, 180 k-points, 1 k-point for the optics, 48 empty bands, spin-polarised): 1.7 min on 16 vCPUs (Intel Xeon).", "Together these used 63 vCPU-minutes."]}}